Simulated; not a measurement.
{"formula": "Ti2Ru5GaB2", "space_group": "P4/mbm", "property": "Bader charges", "method": {"name": "r²SCAN, with Bader's analysis of the density", "program": "our DFT code", "known_error": "In our tests on over 100 crystals, our DFT code's and VASP's mean charges of an element differed by 0.01 e in the median, and by about 0.3 e at most, in perchlorates, where our DFT code's match a calculation with all the electrons."}, "notes": ["Sites are numbered by element in the order of the structure's list, and are given only where an element's atoms differ by 0.05 e or more.", "A Bader charge is not an oxidation state: in a salt it's usually smaller, and in an alloy it also counts how the atoms share the space.", "Our own script averages the atoms' charges, and gives any maximum of the density on a bond between two like atoms of a non-metal or metalloid to those atoms.", "Electrons between the atoms, as in an electride, count as an atom's unless the density has a maximum there."], "structure": {"cell": {"a": 9.145, "c": 2.98}, "sites": [["Ti", "4g", 0.1746, 0.6746, 0], ["Ru", "2c", 0, 0.5, 0.5], ["Ru", "8j", 0.0731, 0.2131, 0.5], ["Ga", "2a", 0, 0, 0], ["B", "4g", 0.3742, 0.8742, 0]], "relaxed_in": "r²SCAN", "starting_structure": "a calculated one from the Alexandria database"}, "values": {"mean_charges_e": {"Ti": 1.54, "Ru": -0.57, "Ga": 0.32, "B": -0.27}, "charges_of_unlike_sites_e": {"Ru1": -0.51, "Ru2": -0.59}, "mean_basin_volumes_Å3": {"Ti": 9.4, "Ru": 16.0, "Ga": 11.3, "B": 7.2}}, "ground_state": {"method": "r²SCAN", "program": "our DFT code", "energy_above_hull_meV_per_atom": 0, "magnetic_order": "none"}, "run_times": {"this_property": ["Our DFT code, r²SCAN single point with Bader charges (20 atoms, 352 k-points): 23 s on 16 vCPUs (AMD EPYC)."]}}